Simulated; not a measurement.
{"formula": "BiSbO4", "space_group": "C2/c", "property": "the optical frequencies, with the atoms that move in each", "method": {"name": "lattice dynamics at Γ, starting from the crystal as relaxed in rVV10", "program": "VASP 6.6.1", "run_in": "rVV10", "as_run": ["VASP calculated the vibrations at Γ from displacements in rVV10, for the relaxed crystal."], "in_general": "The harmonic frequencies at the zone centre of the primitive cell are calculated in the ground state's own method and magnetic order, for a metal or an insulator. They leave out the longitudinal shift, anharmonicity and the rest of the zone, so they can't show that a crystal is stable. Against 15 or more crystals' measurements, r²SCAN's and HSE06's highest frequency was typically 2 or 3% off, more if soft. Our DFT code gives the force constants, or VASP the forces on displaced atoms, from which our own scripts take them. The scripts impose the crystal's symmetry and the acoustic sum rule, and find the modes."}, "notes": ["VASP calculated the vibrations at Γ from displacements in rVV10, for the relaxed crystal."], "values": {"lowest_optical_vibration_at_Γ_in_cm⁻¹": 55, "highest_vibration_at_Γ_without_the_longitudinal_shift_in_cm⁻¹": 689}, "structure": {"cell": {"a": 12.177, "b": 5.028, "c": 5.579, "beta": 106.24}, "sites": [["Bi", "4e", 0, 0.2442, 0.25], ["Sb", "4c", 0.25, 0.25, 0], ["O", "8f", 0.0955, 0.0938, 0.9633], ["O", "8f", 0.1835, 0.4511, 0.6707]], "relaxed_in": "rVV10", "starting_structure": "a measured one from the Crystallography Open Database"}, "notes_on_the_results": {"notes": ["Optical vibrations at Γ in cm⁻¹, each with the element that has the largest share of its kinetic energy: 55 (99% Bi), 70 (44% Bi), 113 (47% Sb), 131 (66% Bi), 131 (99% Bi), 146 (45% O), 151 (68% O), 174 (65% O), 192 (82% Sb), 198 (99% O), 229 (82% O), 229 (99% O), 237 (76% O), 249 (85% Sb), 257 (71% Sb), 290 (99% O), 299 (91% O), 349 (89% O), 369 (86% O), 370 (99% O), 389 (100% O), 391 (59% O), 411 (100% O), 444 (100% O), 480 (93% O), 519 (100% O), 552 (96% O), 554 (100% O), 575 (93% O), 606 (94% O), 635 (95% O), 675 (100% O), 689 (100% O). In a polar crystal these are the transverse frequencies.", "Each element's frequency in cm⁻¹, if one of its atoms moved in every primitive cell, all in step, with the other atoms held, as a root mean square over sites and directions: Bi 115, Sb 242 and O 430. The root mean square of all the frequencies at Γ, with the three acoustic ones as zero, is 368 cm⁻¹."]}, "run_times": {"this_calculation": ["VASP, rVV10 forces in one displaced cell for Γ phonons, 18 runs (12 atoms, 100 k-points): 2.7 to 3.6 min each on 16 vCPUs, summing to 56 min."]}}